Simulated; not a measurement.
{"formula": "CsBaAs", "space_group": "Pnma", "property": "refractive index and optical absorption", "method": {"name": "r²SCAN+rVV10 by independent particles, moved to HSE06's gap, without excitons, local fields, phonons or spin–orbit coupling", "program": "dft", "known_error": "In our tests on 54 crystals with direct gaps over 1.2 eV, it missed the refractive index measured below the gap by 3% on average, while Abbe numbers were about a quarter too high, and absorption near the edge was often only half the measured."}, "notes": ["The onsets share the error of HSE06's gap. In our tests on 150 semiconductors to which it gave 1 to 4 eV, HSE06 missed the measured gap by 0.3 eV on average, and was up to about 1 eV too narrow in ionic ones.", "The remaining notes are on the crystal's structure and ground state.", "The gap in r²SCAN+rVV10 is typically 20 to 30% too narrow, by our tests."], "caution": "Some of these results are doubtful; see the notes after them.", "structure": {"cell": {"a": 9.326, "b": 5.536, "c": 9.364}, "sites": [["Cs", "4c", 0.0109, 0.25, 0.1673], ["Ba", "4c", 0.1533, 0.25, 0.585], ["As", "4c", 0.303, 0.25, 0.8993]], "relaxed_in": "r²SCAN+rVV10", "starting_structure": "a calculated one from the Open Quantum Materials Database"}, "values": {"refractive_index_at_long_wavelengths": 2.6, "electronic_permittivity": 6.76, "refractive_index_at_589_nm": 3.17, "refractive_index_at_589_nm_by_polarisation": {"along a": 3.33, "along b": 3.08, "along c": 3.11}, "birefringence_at_long_wavelengths": 0.071, "birefringence_at_589_nm": 0.252, "abbe_number": null, "onset_of_direct_absorption_at_1_per_μm_eV": 2.16, "onset_above_band_gap_eV": 0.34, "onset_of_direct_absorption_at_10_per_μm_eV": 2.44, "direct_absorption_at_589_nm_per_μm": 0.65, "efficiency_of_an_ideal_solar_cell_0.5_μm_thick_by_direct_absorption_percent": 19.0}, "ground_state": {"method": "r²SCAN+rVV10", "program": "dft", "energy_above_hull_meV_per_atom": 0, "magnetic_order": "none"}, "notes_on_the_results": {"notes": ["Every transition is moved up by 0.27 eV, which makes the least direct gap 1.82 eV, as in HSE06. That is also its band gap.", "The transition across r²SCAN+rVV10's least direct gap, at Γ, is weak: its Kane energy 2|p|²/m is 0.31 eV, as a mean over polarisations (0.00 along a, 0.94 along b and 0.00 along c). The first transition at that point whose mean Kane energy is 1 eV or more lies 0.60 eV higher.", "Direct absorption that is under 1 per μm, but can still matter in a thick piece, begins at the least direct gap of 1.82 eV.", "Some polarisation reaches 1 per μm at 1.89 eV, and at 2.30 eV all of them do, a spread of 0.41 eV. By axis, it is first reached at 2.17 eV along a, 1.89 eV along b and 2.30 eV along c.", "Up to 9 eV, the mean ε₂, smoothed by 0.1 eV, has a peak of 11 at 3.6 eV.", "Light of 589 nm lies above the direct gap, so the index there is the real part of a complex one, which we haven't tested and which can change fast with the wavelength. The mean index rises by 0.7028 from 656 to 486 nm, for an Abbe number of 3.1, which doesn't count, since the crystal absorbs at or near those wavelengths.", "Sunlight (AM1.5G) offers 19.2 mA/cm² above the band gap of 1.82 eV, of which a film 500 nm thick on a mirror, with no reflection at its front, absorbs 13.7. With only the radiative loss of a perfect absorber with that gap, a film's efficiency would be 19.0%."]}, "run_times": {"this_property": ["HSE06 single point with band energies (12 atoms, 36 k-points, bands at 7 k-points): 20 s on 32 vCPUs (AMD EPYC).", "r²SCAN+rVV10 single point with independent-particle optics (12 atoms, 45 k-points, 169 bands, k·p interpolation between the k-points): 65 s on 4 vCPUs (AMD EPYC).", "r²SCAN+rVV10 single point with independent-particle optics (12 atoms, 45 k-points, 1 k-point for the optics, 47 empty bands): 23 s on 4 vCPUs (AMD EPYC).", "Together these used 17 vCPU-minutes."]}}